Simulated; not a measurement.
{"formula": "SrLa2Te3", "space_group": "P-3m1", "property": "band gap", "method": {"name": "HSE06, without phonons or spin–orbit coupling, but for the values that name the coupling", "program": "dft", "known_error": "In our tests HSE06 closed several narrow gaps, of up to 0.3 eV, and an optical one of 0.75 eV. A zero can also be false where the real crystal has a lower symmetry."}, "notes": ["The calculation keeps the crystal's symmetry, so it could miss a gap that needs orbitals or charges to order, or atoms to pair."], "structure": {"cell": {"a": 4.607, "c": 11.331}, "sites": [["Sr", "1a", 0, 0, 0], ["La", "2d", "1/3", "2/3", 0.3446], ["Te", "1b", 0, 0, 0.5], ["Te", "2d", "1/3", "2/3", 0.8283]], "relaxed_in": "r²SCAN+rVV10", "starting_structure": "a calculated one from the Open Quantum Materials Database"}, "values": {"band_gap_eV": 0.0, "band_gap_with_spin_orbit_eV": 0.0}, "ground_state": {"method": "r²SCAN+rVV10", "program": "dft", "energy_above_hull_meV_per_atom": 15, "band_gap_eV": 0.0, "band_gap_with_spin_orbit_eV": 0.0, "magnetic_order": "none"}, "notes_on_the_results": {"notes": ["When HSE06 is made self-consistent with spin–orbit coupling, there is still no gap."]}, "run_times": {"this_property": ["HSE06 single point with band energies (6 atoms, 72 k-points, bands at 6 k-points): 90 s on 16 vCPUs (AMD EPYC).", "r²SCAN+SOC single point with band energies (6 atoms, 144 k-points, with a search for the band edges over many further k-points): 13 s on 16 vCPUs (AMD EPYC).", "HSE06+SOC single point with band energies (6 atoms, 72 k-points, bands at 1 k-point): 3.7 min on 16 vCPUs (AMD EPYC).", "r²SCAN single point, 2 runs (6 atoms): 6 s (50 k-points) and 18 s (605 k-points) on 4 vCPUs (AMD EPYC).", "r²SCAN single point with band energies (6 atoms, 243 k-points, bands at 139 k-points): 22 s on 4 vCPUs (AMD EPYC).", "Together these used 90 vCPU-minutes."]}}